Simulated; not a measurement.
{"formula": "YMg4Zn2", "space_group": "Cmmm", "property": "relaxed structure and formation energy", "method": {"name": "r²SCAN", "program": "dft", "known_error": "On alloys and other crystals with few anions or none in our tests, it missed measured formation enthalpies by 0.05 eV per atom and volumes by 1.5% on average. Its competing phases and elements may have used any of our builds. Put on one zero, their energies agreed within 0.13 meV per atom in nine of ten, but about one magnetic run in fifty ended in another state."}, "notes": ["A learned potential took the relaxation's first steps, and DFT finished it. No distortion of lower symmetry was looked for, except any that an order of spins or orbitals brings, so the crystal may be unstable against one.", "The hull is built from a list of measured and predicted phases of these elements, in the same method. Most of those were relaxed by a learned potential and then loosely by DFT, which in a few left the potential's cell as it was.", "In our tests the cohesive energies of 22 transition metals missed by 0.4 eV per atom on average, and a compound carries its elements' errors in proportion.", "The states at the Fermi level are averaged over about 0.1 eV.", "A label such as Mg1 counts that element's sites, in the structure's order.", "The formation energy is relative to hcp Y (ferromagnetic in r²SCAN, unlike the real metal; the moments lower that metal by about 40 meV per Y atom), hcp Mg and hcp Zn.", "Our list of phases has no other structure of this formula, so none was compared."], "caution": "Some of these results are doubtful; see the notes after them.", "structure": {"cell": {"a": 4.647, "b": 17.327, "c": 3.682}, "sites": [["Y", "2a", 0, 0, 0], ["Mg", "4i", 0, 0.3132, 0], ["Mg", "4j", 0, 0.1646, 0.5], ["Zn", "4j", 0, 0.4303, 0.5]], "relaxed_in": "r²SCAN", "before_relaxation": {"source": "a calculated one from the Alexandria database", "space_group": "Cmmm", "cell": {"a": 4.288, "b": 16.726, "c": 4.24}, "sites": [["Y", "2a", 0, 0, 0], ["Mg", "4i", 0, 0.3218, 0], ["Mg", "4j", 0, 0.1764, 0.5], ["Zn", "4j", 0, 0.4276, 0.5]]}}, "values": {"formation_energy_eV_per_atom": -0.176, "energy_above_hull_meV_per_atom": 30, "cohesive_energy_eV_per_atom": 2.16, "band_gap_eV": 0.0, "states_at_fermi_level_per_eV_per_atom": 0.4, "unenhanced_sommerfeld_coefficient_mJ_per_K2_per_mol_of_atoms": 0.94, "density_g_per_cm3": 3.55, "volume_Å3_per_atom": 21.18, "magnetic_order": "none", "dimensions_of_bonding": 3, "is_polar": false, "nearest_neighbours_Å": {"Zn–Zn": 2.41, "Mg–Zn": 2.74, "Y–Zn": 3.2}, "neighbours": {"Y": "8 Zn at 3.20 Å, 4 Mg at 3.39 Å and 2 Y at 3.68 Å", "Mg1": "2 Zn at 2.74 Å and 8 Mg (4 at 2.99, 2 at 3.16 and 2 at 3.19 Å)", "Mg2": "2 Zn at 2.85 Å, 6 Mg (4 at 2.99 and 2 at 3.16 Å) and 2 Y at 3.39 Å", "Zn": "1 Zn at 2.41 Å, 4 Mg (2 at 2.74 and 2 at 2.85 Å) and 4 Y at 3.20 Å"}, "lowest_mixture_of_other_formulas": [{"formula": "YMgZn2", "space_group": "Fm-3m", "share_of_atoms": 0.571, "formation_energy_eV_per_atom": -0.361, "structure_is_from": "the Materials Project"}, {"formula": "Mg", "share_of_atoms": 0.429}], "energy_above_that_mixture_meV_per_atom": 30}, "notes_on_the_results": {"notes": ["The crystal's relaxation moved far from the starting structure.", "No lower state came from starting with parallel or opposed spins."]}, "run_times": {"relaxation_and_ground_state": ["The learned potential PET-MAD, first guess at the structure, which DFT may not use (7 atoms): 12 s on 4 vCPUs (Intel Xeon).", "r²SCAN single point, 9 runs: from 9 s (7 atoms, 200 k-points, light settings) to 23 s (14 atoms, 100 k-points, spin-polarised, light settings) on 4 vCPUs (AMD EPYC), summing to 2.0 min.", "r²SCAN single point, 3 runs (14 atoms, spin-polarised, light settings): from 8 s (144 k-points) to 9 s (120 k-points) on 16 vCPUs (AMD EPYC), summing to 25 s.", "r²SCAN relaxation, 3 runs (7 atoms): from 6 s (270 k-points, 3 steps) to 18 s (280 k-points, 12 steps) on 16 vCPUs (AMD EPYC), summing to 37 s.", "r²SCAN single point with band energies (7 atoms, 324 k-points, bands at 262 k-points): 11 s on 16 vCPUs (AMD EPYC).", "Together these used 28 vCPU-minutes."]}}